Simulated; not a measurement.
{"reaction": "Ti(NEtMe)4 → Ti(NEtMe)3 + NEtMe", "what": "Loss of NEtMe from tetrakis(ethylmethylamido)titanium as a radical, in the gas", "ligands": {"NEtMe": "ethylmethylamido"}, "about": "Each species is calculated as one uncharged molecule in vacuum, in its lowest form found, whatever its form in a real solid, liquid or vapour. Molecules are chosen to fill series, and some have never been made.", "series": ["Loss of NEtMe from M(NEtMe)4 as a radical, in the gas", "Loss of X from TiX4 as a radical, in the gas", "Loss of NEtMe from Ti(NEtMe)3Z as a radical, in the gas", "Loss of NEtMe from Ti(NEtMe)Z3 as a radical, in the gas", "Loss of NEtMe from Ti(NEtMe)ₙCp₄₋ₙ as a radical, in the gas"], "method": {"program": "The DFT code, in Gaussian basis sets, with all electrons and scalar relativity (X2C).", "structures": "Shapes, conformers and spins were searched with the learned potential OrbMol-v2. The lowest few of each spin were then relaxed in PBE0-D3(BJ), which also gave the harmonic vibrations. That used x2c-TZVPPall on C and H, and the energies' basis on other atoms.", "energies": "Single points on those structures, each with a search for lower electronic states, in x2c-TZVPPall (quadruple zeta from K on) with added diffuse functions, and with no counterpoise correction. Open shells are unrestricted, and so is a singlet where that lowers it. Each species has the spin that is lowest in ωB97M-V, which is the main method. ωB97M(2) is a double hybrid. Its second-order term can fail badly for a partly filled d shell, above all in the first row.", "thermal_terms": "An ideal gas at 1 bar, of rigid rotors with PBE0-D3(BJ)'s unscaled harmonic vibrations. The entropy of modes under about 100 cm⁻¹ is damped by Grimme's formula. Only one conformer counts, so entropies and free energies of floppy molecules are rough. All the methods share these terms, and the spin–orbit shift.", "charges_and_bond_orders": "Intrinsic charges and spin populations come from the DFT code's own form of intrinsic atomic orbitals, and bond orders are Wiberg–Mayer indices in similar orbitals.", "spin_orbit_coupling": "Only degenerate radicals' first-order lowering is counted, from their PBE0 orbitals, or for a free atom from the DFT code's built-in PBE atom."}, "check_against_measurements": "This reaction counts as unchecked, as the check had too few cases like it. On 30 measured transition metals' bond enthalpies (nearly all to F, Cl or methyl, and none of them to Zr or Hf), ωB97M-V is off by a mean of 18 kJ/mol (4.8%), and passes the marks that were set beforehand.", "check_of_the_search": "Of 139 random reactions that were searched again, with 2.5 times the effort and other random starts, 0 of 263 species and 2 of 32 saddles came out over 4 kJ/mol lower. The largest fall in a barrier was 41 kJ/mol (13%). The reaction enthalpies moved by a mean of 0.1 kJ/mol (0.04%). That leaves out 1 whose repeat hadn't ended.", "products_less_reactants": {"enthalpy_at_298_K_kJ_per_mol": {"ωB97M-V": 315.1, "PBE0-D3(BJ)": 315.5, "r²SCAN-D4": 321.9, "ωB97M(2)": 341.8}, "agreement": "The 4 values agree on its sign. They span 27 kJ/mol, or 8% of ωB97M-V's.", "its_parts_kJ_per_mol": {"ωB97M-V electronic energy": 327.4, "spin–orbit shift": 0.0, "PBE0-D3(BJ) zero-point energy": -13.7, "heating to 298 K": 1.3}, "PBE0-D3(BJ)_entropy_at_298_K_J_per_mol_K": 207, "ωB97M-V_Gibbs_energy_at_1_bar_kJ_per_mol": {"298 K": 253, "500 K": 211, "700 K": 168}, "D3(BJ)_dispersion's_part_of_PBE0's_value_kJ_per_mol": 31.2}, "the_broken_bond_in_PBE0-D3(BJ)": {"ligand": "NEtMe", "distances_Å": {"Ti–N": 1.906}, "bond_order": 0.94, "relaxed_force_constant_N_per_m": 295, "ligand's_intrinsic_charge_e": -0.34, "ligand's_Bader_charge_e": -0.54, "electronic_energy_to_part_the_unrelaxed_fragments_kJ_per_mol": 367, "their_relaxation_afterwards_kJ_per_mol": {"the rest": -30, "the ligand": -9}}, "ceilings_on_the_rate": {"method": "A rough ceiling, as no path was searched: the equilibrium constant, times the rate at which the two products would rejoin if every collision of hard spheres 5 Å across did so, and at most kT/h. A barrier to rejoining, a change of spin or the need to line up makes the real rate lower, perhaps by powers of ten. It's the forward rate alone, in the high-pressure limit, so a small molecule at a reactor's pressure can be far slower, and a surface far faster. The rates aren't checked against measurements, and an error of 10 kJ/mol changes one 8-fold at 300 °C. The methods share their entropies, whose error can be tenfold too, and isn't in the spread.", "200 °C": {"log10_of_the_rate_per_s": {"ωB97M-V": -14.1, "PBE0-D3(BJ)": -14.2, "r²SCAN-D4": -14.9, "ωB97M(2)": -17.1}, "spread_across_methods_in_powers_of_ten": 3.0, "in_ωB97M-V": {"set_by": "the products' parting", "ΔH_kJ_per_mol": 313, "log10_of_the_prefactor_of_exp(−ΔH/RT)_per_s": 20.5}}, "300 °C": {"log10_of_the_rate_per_s": {"ωB97M-V": -8.1, "PBE0-D3(BJ)": -8.1, "r²SCAN-D4": -8.7, "ωB97M(2)": -10.5}, "spread_across_methods_in_powers_of_ten": 2.4, "in_ωB97M-V": {"set_by": "the products' parting", "ΔH_kJ_per_mol": 312, "log10_of_the_prefactor_of_exp(−ΔH/RT)_per_s": 20.4}}, "400 °C": {"log10_of_the_rate_per_s": {"ωB97M-V": -3.8, "PBE0-D3(BJ)": -3.9, "r²SCAN-D4": -4.4, "ωB97M(2)": -5.9}, "spread_across_methods_in_powers_of_ten": 2.1, "in_ωB97M-V": {"set_by": "the products' parting", "ΔH_kJ_per_mol": 311, "log10_of_the_prefactor_of_exp(−ΔH/RT)_per_s": 20.3}}}, "species": [{"species": "Ti(NEtMe)4", "name": "tetrakis(ethylmethylamido)titanium", "formula": "C12H32N4Ti", "spin": "singlet", "starts_relaxed": {"by the learned potential": 48, "by DFT, until clearly higher": 2}, "in_PBE0-D3(BJ)": {"bonds_to_the_centre": [{"ligand": "NEtMe", "count": 4, "distances_Å": {"Ti–N": 1.903}, "bond_order": 0.96, "relaxed_force_constant_N_per_m": 300, "ligand's_intrinsic_charge_e": -0.33}], "angles_degrees": {"N–Ti–N": [109, 110]}, "centre's_charge_e": {"intrinsic": 1.32, "Bader": 2.12}, "dipole_moment_D": 0.1, "highest_filled_level_eV": -5.7, "orbital_gap_eV": 5.26, "zero_point_energy_kJ_per_mol": 1155.6, "entropy_at_298_K_J_per_mol_K": 714, "strongest_harmonic_infrared_bands_[cm⁻¹,km/mol]": [[910, 160], [1018, 405], [2959, 164], [2969, 560], [3120, 181]], "atoms_Å": "Ti 0.000 0.000 0.000; C 3.824 1.124 -0.043; C 2.542 1.394 -0.819; N 1.346 1.345 -0.012; C 1.185 2.476 0.869; H 3.786 0.136 0.421; H 3.981 1.861 0.747; H 4.691 1.159 -0.706; H 2.448 0.657 -1.621; H 2.617 2.377 -1.309; H 1.965 2.529 1.641; H 1.209 3.425 0.314; H 0.224 2.422 1.387; C 0.140 -3.539 1.696; C -0.631 -2.227 1.670; N 0.192 -1.040 1.581; C 1.014 -0.799 2.735; H 0.758 -3.638 0.803; H -0.550 -4.386 1.731; H 0.790 -3.607 2.569; H -1.272 -2.167 2.564; H -1.315 -2.242 0.812; H 0.414 -0.781 3.658; H 1.794 -1.560 2.870; H 1.516 0.165 2.644; C -4.020 -0.152 0.178; C -2.849 0.539 0.865; N -1.727 0.800 -0.004; C -1.958 1.853 -0.962; H -4.423 0.451 -0.638; H -4.830 -0.333 0.887; H -3.706 -1.112 -0.237; H -3.200 1.484 1.309; H -2.505 -0.082 1.696; H -1.040 2.071 -1.518; H -2.271 2.785 -0.469; H -2.729 1.597 -1.701; C -1.557 -2.440 -2.688; C -0.692 -1.188 -2.681; N 0.198 -1.095 -1.547; C 1.332 -1.982 -1.619; H -0.953 -3.349 -2.703; H -2.205 -2.459 -3.567; H -2.189 -2.468 -1.798; H -0.107 -1.145 -3.613; H -1.345 -0.311 -2.686; H 1.948 -1.775 -2.507; H 1.047 -3.042 -1.659; H 1.973 -1.857 -0.742"}}, {"species": "Ti(NEtMe)3", "name": "tris(ethylmethylamido)titanium", "formula": "C9H24N3Ti", "spin": "doublet", "⟨S²⟩_in_ωB97M-V": 0.754, "starts_relaxed": {"by the learned potential": 48, "by DFT, until clearly higher": 2}, "in_PBE0-D3(BJ)": {"bonds_to_the_centre": [{"ligand": "NEtMe", "count": 3, "distances_Å": {"Ti–N": 1.92}, "bond_order": 0.91, "relaxed_force_constant_N_per_m": 257, "ligand's_intrinsic_charge_e": -0.38}], "angles_degrees": {"N–Ti–N": [119, 122]}, "centre's_charge_e": {"intrinsic": 1.14, "Bader": 1.75}, "centre's_intrinsic_spin_population": 1.1, "dipole_moment_D": 0.03, "highest_filled_level_eV": -4.71, "orbital_gap_eV": 4.1, "zero_point_energy_kJ_per_mol": 864.2, "entropy_at_298_K_J_per_mol_K": 607, "strongest_harmonic_infrared_bands_[cm⁻¹,km/mol]": [[907, 163], [1025, 120], [1271, 210], [2943, 196], [2963, 487]], "atoms_Å": "Ti 0.000 0.000 0.000; C 0.514 3.265 -0.424; C 1.446 2.649 0.599; N 1.133 1.273 0.885; C 1.920 0.748 1.975; H -0.520 3.234 -0.071; H 0.780 4.307 -0.609; H 0.556 2.732 -1.377; H 1.394 3.236 1.530; H 2.489 2.740 0.250; H 1.728 1.283 2.917; H 1.698 -0.310 2.149; H 2.999 0.818 1.771; C -0.902 -3.806 0.768; C -1.570 -2.473 0.460; N -0.906 -1.327 1.043; C -1.011 -1.270 2.480; H -1.432 -4.622 0.273; H 0.132 -3.802 0.415; H -0.895 -4.018 1.838; H -2.618 -2.507 0.798; H -1.600 -2.346 -0.626; H -0.596 -0.334 2.860; H -2.062 -1.313 2.802; H -0.482 -2.090 2.983; C 2.102 0.344 -2.540; C 0.654 0.310 -2.983; N -0.254 0.022 -1.904; C -1.611 -0.158 -2.363; H 2.758 0.565 -3.384; H 2.399 -0.621 -2.121; H 2.270 1.105 -1.775; H 0.392 1.271 -3.459; H 0.538 -0.450 -3.772; H -2.291 -0.336 -1.524; H -1.985 0.730 -2.893; H -1.703 -1.014 -3.048"}}, {"species": "NEtMe", "name": "ethylmethylaminyl radical", "formula": "C3H8N", "smiles": "CC[N]C", "spin": "doublet", "⟨S²⟩_in_ωB97M-V": 0.754}], "run_times": ["search over shapes, conformers and spins, with the learned potential OrbMol-v2, 3 runs (12 to 49 atoms): 22 to 634 s each on 4 vCPUs (AMD EPYC, Intel Xeon).", "PBE0-D3(BJ) relaxations and vibrations, in the DFT code (49 atoms): 437 s on 32 vCPUs (AMD EPYC).", "single points in four functionals, with PBE0's charges and bond orders, in the DFT code (49 atoms): 184 s on 32 vCPUs (AMD EPYC).", "PBE0-D3(BJ) relaxations and vibrations, in the DFT code (37 atoms): 780 s on 16 vCPUs (AMD EPYC).", "single points in four functionals, with PBE0's charges and bond orders, in the DFT code (37 atoms): 290 s on 16 vCPUs (AMD EPYC).", "PBE0-D3(BJ) relaxations and vibrations, in the DFT code (12 atoms): 32 s on 4 vCPUs (AMD EPYC).", "single points in four functionals, with PBE0's charges and bond orders, in the DFT code (12 atoms): 47 s on 4 vCPUs (AMD EPYC).", "PBE0-D3(BJ) single points of the two unrelaxed fragments, in the DFT code (37 atoms): 17 s on 16 vCPUs (AMD EPYC)."]}